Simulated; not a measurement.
{"formula": "TmCo3P2", "space_group": "Pmmn", "property": "relaxed structure and formation energy", "method": {"name": "r²SCAN", "program": "our DFT code", "known_error": "On magnetic metals in our tests, it missed measured formation enthalpies by 0.08 eV per atom and volumes by 2% on average. Its competing phases and elements may have used any of our builds. Put on one zero, their energies agreed within 0.13 meV per atom in nine of ten, but about one magnetic run in fifty ended in another state."}, "notes": ["A learned potential took the relaxation's first steps, and DFT finished it. No distortion of lower symmetry was looked for, except any that an order of spins or orbitals brings, so the crystal may be unstable against one.", "The hull is built from a list of measured and predicted phases of these elements, in the same method. Most of those were relaxed by a learned potential and then loosely by DFT, which in a few left the potential's cell as it was.", "The states at the Fermi level are averaged over about 0.1 eV.", "A label such as Tm1 counts that element's sites, in the structure's order.", "Our list of phases has no other structure of this formula, so none was compared.", "Tm is calculated as trivalent, with its 4f electrons held in the core, so their moment and levels are left out. Its PAW file is pslibrary's, regenerated with an added f projector that was set by agreement with VASP.", "Holding 4f in the core leaves false steps in formation energy from one lanthanide to the next. The energy above the hull mostly cancels these steps. r²SCAN puts the magnetic metals Cr, Fe and Co too low in energy beside many of their compounds, so one that has been made can seem unstable, most of all where that element is among its competing phases. In our tests, the formation energies of CoSb, Co₂P, Zr₂Co, HfCo₂, FeGe, FeSi and Cr₃Si lay about 0.1 to 0.2 eV per atom above measured ones, but those of Pt's alloys with Cr or Fe (CrPt₃, FePt, FePt₃ and Fe₃Pt) lay about as far below. A frozen 4f shell overstates the lanthanides' contraction.", "r²SCAN can give a metal moments that are too large, or that the real one lacks, and can choose the wrong order."], "structure": {"origin_choice": 2, "cell": {"a": 3.652, "b": 10.369, "c": 12.022}, "sites": [["Tm", "2a", 0.25, 0.25, 0.022], ["Tm", "4e", 0.25, 0.068, 0.2939], ["Co", "2a", 0.25, 0.25, 0.487], ["Co", "2b", 0.25, 0.75, 0.3438], ["Co", "2b", 0.25, 0.75, 0.7969], ["Co", "4e", 0.25, 0.1292, 0.7905], ["Co", "4e", 0.25, 0.5469, 0.069], ["Co", "4e", 0.25, 0.5832, 0.5052], ["P", "2b", 0.25, 0.75, 0.1551], ["P", "2b", 0.25, 0.75, 0.6187], ["P", "4e", 0.25, 0.0957, 0.6075], ["P", "4e", 0.25, 0.5618, 0.884]], "relaxed_in": "r²SCAN", "before_relaxation": {"source": "a calculated one from the Materials Project", "space_group": "Pmmn", "origin_choice": 2, "cell": {"a": 3.653, "b": 10.369, "c": 12.022}, "sites": [["Tm", "2a", 0.25, 0.25, 0.0225], ["Tm", "4e", 0.25, 0.0677, 0.294], ["Co", "2a", 0.25, 0.25, 0.4868], ["Co", "2b", 0.25, 0.75, 0.3436], ["Co", "2b", 0.25, 0.75, 0.7969], ["Co", "4e", 0.25, 0.1293, 0.7907], ["Co", "4e", 0.25, 0.5469, 0.0689], ["Co", "4e", 0.25, 0.5832, 0.5051], ["P", "2b", 0.25, 0.75, 0.1547], ["P", "2b", 0.25, 0.75, 0.6188], ["P", "4e", 0.25, 0.0958, 0.6074], ["P", "4e", 0.25, 0.5617, 0.884]]}}, "values": {"formation_energy_eV_per_atom": -0.915, "energy_above_hull_meV_per_atom": 1, "band_gap_eV": 0.0, "states_at_fermi_level_per_eV_per_atom": 0.43, "unenhanced_sommerfeld_coefficient_mJ_per_K2_per_mol_of_atoms": 1.01, "density_g_per_cm3": 8.92, "volume_Å3_per_atom": 12.65, "magnetic_order_without_4f_moments": "ferromagnetic", "kind_of_order_is_decided_in_this_method": true, "net_moment_without_4f_moments_μB_per_formula_unit": 1.08, "dimensions_of_bonding": 3, "is_polar": false, "nearest_neighbours_Å": {"Co–P": 2.14, "Tm–P": 2.76}, "neighbours": {"Tm1": "6 P (2 at 2.80 and 4 at 2.90 Å), 10 Co at 2.84 to 3.13 Å and 2 Tm at 3.65 Å [TmP₆ trigonal prism; 2 more P at 3.63 Å]", "Tm2": "6 P (2 at 2.76, 2 at 2.81 and 2 at 2.83 Å), 10 Co at 2.84 to 3.35 Å and 2 Tm at 3.65 Å [TmP₆ trigonal prism; 2 more P at 3.70 to 3.78 Å]", "Co1": "4 P (2 at 2.16 and 2 at 2.22 Å), 6 Co (4 at 2.52 and 2 at 2.73 Å) and 2 Tm at 2.99 Å [CoP₄ tetrahedron, angles 96 to 113°]", "Co2": "5 P (1 at 2.27 and 4 at 2.50 Å) and 8 Co (2 at 2.60, 2 at 2.73 and 4 at 2.74 Å)", "Co3": "3 P (1 at 2.14 and 2 at 2.21 Å) and 6 Tm at 2.84 Å [CoP₃ trigonal plane]", "Co4": "4 P (1 at 2.23, 1 at 2.28 and 2 at 2.31 Å), 5 Co (1 at 2.51, 2 at 2.63 and 2 at 2.74 Å) and 3 Tm (2 at 2.92 and 1 at 3.05 Å) [CoP₄ tetrahedron, angles 105 to 111°]", "Co5": "4 P (2 at 2.22, 1 at 2.23 and 1 at 2.35 Å), 4 Co (2 at 2.63 and 2 at 2.65 Å) and 4 Tm (1 at 2.96, 2 at 2.99 and 1 at 3.13 Å) [CoP₄ tetrahedron]", "Co6": "4 P (1 at 2.20, 1 at 2.23 and 2 at 2.28 Å), 5 Co (4 at 2.52 and 1 at 2.60 Å) and 3 Tm (1 at 2.98 and 2 at 3.03 Å) [CoP₄ tetrahedron]", "P1 and P3": "7 Co at 2.16 to 2.50 Å and 2 Tm at 2.76 to 2.80 Å", "P2": "5 Co (1 at 2.14, 2 at 2.20 and 2 at 2.22 Å) and 4 Tm at 2.83 Å", "P4": "5 Co at 2.21 to 2.28 Å and 4 Tm (2 at 2.81 and 2 at 2.90 Å)"}, "lowest_mixture_of_other_formulas": [{"formula": "Tm5Co19P12", "space_group": "P-62m", "share_of_atoms": 0.857, "formation_energy_eV_per_atom": -0.861, "structure_is_from": "the Materials Project"}, {"formula": "TmP", "space_group": "Fm-3m", "share_of_atoms": 0.095, "formation_energy_eV_per_atom": -1.869, "structure_is_from": "the Materials Project"}, {"formula": "Co", "share_of_atoms": 0.048}], "energy_above_that_mixture_meV_per_atom": 1}, "notes_on_the_results": {"notes": ["Through its 6 P, each Tm shares faces with 2 Tm, edges with 2 Tm and 10 Co, and corners with 4 Tm (Tm–P–Tm 134 to 136°) and 14 Co. Through its 3 to 5 P, each Co shares edges with 2 to 6 Tm and 0 to 10 Co, and corners with 0 to 8 Tm and 8 to 12 Co (Co–P–Co 103 to 147°).", "The formation energy is relative to hcp Tm (taken without spin, though weak 5d moments would lower that metal by about 25 meV per atom in r²SCAN with 4f frozen), ferromagnetic fcc Co (lower in r²SCAN than its usual form) and black P (measured enthalpies usually start from red P or else from white P, which lies higher).", "The relaxed crystal is itself among the listed phases, one from the Materials Project, and the Materials Project or the COD lists a sample in its space group."]}, "run_times": {"relaxation_and_ground_state": ["The learned potential PET-OMat, first guess at the structure, which DFT may not use (36 atoms): 10 s on 4 vCPUs (AMD EPYC).", "Our DFT code, r²SCAN single point, 31 runs: from 13 s (36 atoms, 84 k-points, light settings) to 2.8 min (72 atoms, 54 k-points, spin-polarised, light settings) on 16 vCPUs (AMD EPYC), summing to 38 min.", "Our DFT code, r²SCAN relaxation (36 atoms, 90 k-points, spin-polarised, 5 steps): 71 s on 16 vCPUs (AMD EPYC).", "Our DFT code, r²SCAN single point with band energies (36 atoms, 224 k-points, bands at 117 k-points, spin-polarised): 2.2 min on 16 vCPUs (AMD EPYC).", "Together these used 11 vCPU-hours."]}}